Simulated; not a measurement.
{"material": "amorphous SiO₂/largely crystalline HfO₂ with an oxide layer of 75% Ga and 25% Be", "family": "dipole layers between amorphous silica and largely crystalline hafnia", "design": {"dopant": "Be", "codopant": "Ga", "share": 75}, "added_cations_1e14_per_cm2": {"Be": 1.81, "Ga": 5.44}, "method": "Learned potentials made this structure. NEP89 quenched the two films, and PET-MAD relaxed them, and then, with every mass set to 25 u, melted the middle of the stack at 5000 K, held it at 3200 K for 4.5 ps, cooled it to 1400 K in 9 ps and then to 100 K, and relaxed it. r²SCAN at 500 eV (PAW, Γ point, dipole correction) then relaxed it for up to 12 steps, towards 0.12 eV/Å. Atoms tagged 0 stayed where the potentials put them, and those tagged 2 moved as one body. The undoped stacks' and crystalline oxides' values were calculated beforehand in the DFT code, with the same PAW files. A threshold shift is the vacuum step of a blank, which is the same stack with a layer of HfO₂, less this stack's.", "check_against_measurements": "This method missed its check: for six elements, differences between mean shifts were 0.32 V off, where 0.25 was allowed and predicting no change gives 0.44. That supports a large change's direction, and not its size. The other quantities are unchecked. No measured shift was compared for Be. No measured shift was compared for Ga.", "limits": "There is no silicon channel, gate metal or fixed charge, and the layer was put at the interface by hand. The potentials have no explicit long-range electrostatics. PET-MAD's energies favour large dipoles more than r²SCAN's do, so it probably exaggerates differences between layers. The slab's free faces can set its gap. The melt's height is fixed by an assumed volume for each oxide, which the added thickness mostly repeats.", "note": "This is one small glass. Its step scatters from glass to glass by 0.6 to 1.2 V, depending on the layer, so only the mean of many is a prediction. A state's shares are as the DFT code divides it among the atoms, and another division would give other shares.", "zero_of_the_shifts": "The blank only adds HfO₂ to HfO₂, which should shift nothing, yet its vacuum step lies 0.26 ± 0.05 V from that of the stack with no layer, for an unknown cause. So the zero of these shifts is unsure by about that much, and those from the blank were mostly more negative than the measured ones.", "threshold_shift_of_all_cells_V": {"mean": 0.163, "standard_error": 0.08, "cells": 128, "mean_from_the_stack_with_no_layer": 0.428}, "r2SCAN": {"vacuum_step_hafnia_less_silica_eV": -1.428, "slab_gap_eV": 4.36, "highest_filled_state_shares": {"O": 0.94, "Si": 0.0, "Hf": 0.01, "Ga": 0.04, "Be": 0.01}, "lowest_empty_state_shares": {"O": 0.41, "Si": 0.0, "Hf": 0.59, "Ga": 0.0, "Be": 0.0}, "threshold_shift_V": 0.282, "largest_force_left_eV_per_angstrom": 0.105, "dopants": {"Be": {"effective_coordination_number": 2.9, "oxygen_bond_angstrom": 1.559, "share_of_its_oxygens_on_Si": 0.0, "share_of_its_oxygens_on_Hf": 0.67}, "Ga": {"effective_coordination_number": 4.01, "oxygen_bond_angstrom": 1.859, "share_of_its_oxygens_on_Si": 0.5, "share_of_its_oxygens_on_Hf": 0.45}}, "Si_O_Si_bridges": 44, "oxygens_on_one_Si": 9, "O_O_bonds": 0}, "structure_from_the_learned_potentials": {"cell_angstrom": [10.5, 10.5, 28.0], "elements": "O O O O O O O O O Si O O Si Si O Si Si Si O O O O O O O Si O O O O O Si O O O O O O O O O O Si Si Si O Si O O O Si O O O Si Si O O Si Si Si O Si O Si Si O O Si O Si Si O Hf O O Hf Hf Hf O O Hf Hf O O O O Hf O O O O Hf Hf Hf Hf Hf O O O O Hf Hf O O O Hf O Hf O O O Hf Hf O O Hf O O Hf O Hf O O O Hf Hf O O O O O O Hf O O O O O O O O O O O O O O Ga Be Be O Ga O Ga Ga O Ga O O O O Ga", "tags": "0110111011010100010100100010011100100001110011011111110100010000010011112111221212211112112211111122211222221222112122222212122111112212221211111111111111111111111", "positions_angstrom": [[2.528, 2.356, 7.643], [1.77, 8.481, 17.021], [8.881, 9.358, 10.853], [9.384, 2.866, 5.37], [0.414, 4.395, 15.401], [2.753, 9.865, 15.135], [8.909, 0.648, 17.191], [5.701, 1.542, 8.028], [5.024, 1.929, 10.616], [2.299, 8.175, 9.692], [9.777, 0.232, 5.64], [2.23, 7.16, 10.975], [1.121, 2.605, 8.417], [7.973, 2.54, 11.536], [4.651, 5.591, 5.1], [5.046, 5.304, 8.254], [5.757, 1.38, 6.415], [9.835, 9.025, 9.521], [10.267, 6.33, 7.456], [1.538, 7.47, 14.547], [6.161, 8.542, 7.758], [0.676, 4.146, 8.26], [4.355, 0.884, 13.09], [8.3, 8.687, 6.088], [2.06, 7.514, 8.241], [2.782, 2.344, 6.024], [3.174, 2.837, 11.994], [6.246, 7.569, 5.315], [6.214, 5.723, 7.223], [9.001, 7.594, 9.349], [0.938, 9.109, 9.841], [1.564, 5.854, 11.691], [2.756, 3.814, 5.336], [6.211, 10.37, 5.941], [7.462, 2.411, 9.991], [10.495, 1.789, 7.575], [9.468, 9.701, 8.094], [2.093, 6.323, 5.931], [4.251, 1.66, 5.802], [3.825, 8.839, 9.535], [1.365, 2.159, 9.953], [6.42, 8.422, 10.291], [6.706, 8.83, 6.261], [8.045, 3.649, 5.956], [4.843, 2.168, 12.237], [1.844, 4.612, 10.683], [3.29, 5.213, 5.919], [10.455, 5.983, 11.891], [9.148, 1.495, 11.921], [4.876, 6.588, 9.199], [1.763, 3.088, 11.221], [5.535, 4.004, 9.087], [7.969, 6.661, 11.506], [8.419, 4.08, 11.944], [1.117, 7.121, 6.97], [1.543, 8.801, 15.386], [1.428, 1.684, 5.375], [7.371, 4.934, 5.128], [9.78, 4.975, 8.222], [10.441, 1.594, 12.945], [6.162, 5.963, 5.617], [6.855, 2.518, 5.98], [9.676, 9.382, 6.523], [8.59, 4.231, 7.396], [10.389, 1.69, 5.944], [5.301, 8.161, 9.138], [3.717, 4.89, 7.449], [0.492, 8.458, 6.278], [7.959, 7.991, 10.573], [9.247, 5.045, 9.733], [5.928, 2.454, 9.378], [9.044, 5.445, 11.285], [3.483, 9.215, 22.9], [3.556, 4.49, 17.451], [3.257, 4.838, 15.412], [0.031, 9.454, 15.462], [1.734, 2.814, 22.47], [1.734, 8.063, 22.467], [10.447, 4.437, 17.508], [6.986, 6.774, 22.836], [5.217, 8.533, 17.166], [3.483, 5.399, 21.369], [5.234, 8.062, 22.468], [2.346, 2.432, 14.615], [0.024, 2.987, 19.019], [5.181, 3.277, 17.178], [8.742, 8.543, 17.232], [10.487, 0.15, 21.369], [0.034, 8.223, 18.969], [6.979, 8.213, 18.938], [10.482, 3.965, 22.893], [5.233, 9.53, 21.08], [1.748, 1.876, 18.807], [5.213, 1.872, 18.735], [5.228, 7.122, 18.745], [10.485, 9.772, 17.659], [6.92, 4.382, 17.427], [3.513, 0.435, 19.218], [10.485, 6.775, 22.836], [3.485, 1.525, 22.842], [1.734, 4.278, 21.078], [6.88, 9.695, 17.452], [3.533, 9.779, 17.517], [8.736, 9.533, 21.076], [1.736, 1.552, 20.888], [8.737, 6.804, 20.882], [8.734, 2.812, 22.462], [10.485, 9.217, 22.894], [8.728, 1.924, 18.799], [6.981, 3.963, 22.889], [5.231, 1.55, 20.882], [6.985, 1.523, 22.833], [8.708, 7.061, 18.741], [1.751, 7.076, 18.775], [5.234, 6.801, 20.884], [1.705, 0.445, 17.4], [5.232, 2.813, 22.463], [8.733, 4.282, 21.075], [8.74, 1.554, 20.88], [10.483, 5.398, 21.368], [1.736, 6.8, 20.884], [6.984, 0.147, 21.367], [10.422, 0.467, 19.276], [3.484, 3.966, 22.895], [8.781, 6.937, 14.574], [6.983, 5.399, 21.367], [3.484, 0.148, 21.373], [10.435, 5.698, 19.172], [5.183, 0.5, 17.246], [7.071, 5.665, 19.15], [3.43, 5.707, 19.187], [3.457, 2.986, 18.956], [1.737, 9.527, 21.076], [8.735, 8.065, 22.464], [7.027, 0.416, 19.128], [3.484, 6.774, 22.839], [10.484, 1.524, 22.839], [5.232, 4.28, 21.073], [3.44, 8.258, 18.918], [6.984, 9.215, 22.893], [6.945, 2.956, 18.978], [1.11, 0.47, 12.9], [7.165, 4.776, 15.3], [7.612, 9.866, 15.33], [6.693, 2.255, 12.545], [2.216, 5.379, 13.126], [1.693, 3.183, 17.133], [5.238, 5.754, 17.322], [6.575, 3.351, 14.285], [8.288, 5.841, 15.444], [1.365, 3.118, 15.586], [0.637, 2.982, 12.381], [8.411, 1.082, 15.361], [1.681, 5.825, 17.208], [3.207, 3.888, 13.781], [8.859, 8.526, 15.259], [9.847, 1.72, 14.456], [1.645, 5.762, 15.079], [6.956, 2.097, 15.483], [8.727, 5.836, 17.061], [8.755, 3.342, 17.293], [4.965, 3.539, 13.349], [2.69, 0.748, 13.832]]}, "structure_after_r2SCAN": {"cell_angstrom": [10.5, 10.5, 28.0], "elements": "O O O O O O O O O Si O O Si Si O Si Si Si O O O O O O O Si O O O O O Si O O O O O O O O O O Si Si Si O Si O O O Si O O O Si Si O O Si Si Si O Si O Si Si O O Si O Si Si O Hf O O Hf Hf Hf O O Hf Hf O O O O Hf O O O O Hf Hf Hf Hf Hf O O O O Hf Hf O O O Hf O Hf O O O Hf Hf O O Hf O O Hf O Hf O O O Hf Hf O O O O O O Hf O O O O O O O O O O O O O O Ga Be Be O Ga O Ga Ga O Ga O O O O Ga", "tags": "0110111011010100010100100010011100100001110011011111110100010000010011112111221212211112112211111122211222221222112122222212122111112212221211111111111111111111111", "positions_angstrom": [[2.528, 2.356, 7.643], [1.599, 8.846, 16.845], [8.872, 9.428, 10.84], [9.384, 2.866, 5.37], [0.328, 4.746, 15.206], [2.686, 10.156, 15.042], [8.812, 1.058, 16.998], [5.701, 1.542, 8.028], [4.99, 1.976, 10.592], [2.307, 8.269, 9.637], [9.777, 0.232, 5.64], [2.229, 7.297, 10.934], [1.121, 2.605, 8.417], [7.929, 2.638, 11.498], [4.651, 5.591, 5.1], [5.046, 5.304, 8.254], [5.757, 1.38, 6.415], [9.842, 9.071, 9.528], [10.267, 6.33, 7.456], [1.446, 7.79, 14.373], [6.161, 8.542, 7.758], [0.676, 4.146, 8.26], [4.345, 1.1, 13.115], [8.3, 8.687, 6.088], [2.06, 7.514, 8.241], [2.782, 2.344, 6.024], [3.158, 2.988, 11.933], [6.246, 7.569, 5.315], [6.214, 5.723, 7.223], [9.03, 7.626, 9.379], [0.948, 9.203, 9.789], [1.536, 5.986, 11.58], [2.756, 3.814, 5.336], [6.211, 10.37, 5.941], [7.445, 2.452, 9.957], [10.495, 1.789, 7.575], [9.468, 9.701, 8.094], [2.093, 6.323, 5.931], [4.251, 1.66, 5.802], [3.836, 8.899, 9.468], [1.375, 2.213, 9.956], [6.416, 8.468, 10.274], [6.706, 8.83, 6.261], [8.045, 3.649, 5.956], [4.839, 2.329, 12.195], [1.852, 4.749, 10.58], [3.29, 5.213, 5.919], [10.43, 6.101, 11.793], [9.124, 1.619, 11.87], [4.879, 6.604, 9.192], [1.764, 3.235, 11.151], [5.527, 4.018, 9.088], [7.928, 6.716, 11.48], [8.364, 4.177, 11.935], [1.117, 7.121, 6.97], [1.425, 9.123, 15.208], [1.428, 1.684, 5.375], [7.371, 4.934, 5.128], [9.78, 4.975, 8.222], [10.418, 1.83, 12.866], [6.162, 5.963, 5.617], [6.855, 2.518, 5.98], [9.676, 9.382, 6.523], [8.59, 4.231, 7.396], [10.389, 1.69, 5.944], [5.3, 8.179, 9.125], [3.717, 4.89, 7.449], [0.492, 8.458, 6.278], [7.954, 8.055, 10.566], [9.217, 5.056, 9.718], [5.91, 2.468, 9.361], [9.015, 5.519, 11.249], [3.364, 9.69, 22.684], [3.453, 4.902, 17.293], [3.212, 5.177, 15.26], [-0.066, 9.816, 15.247], [1.615, 3.289, 22.254], [1.615, 8.538, 22.251], [10.344, 4.851, 17.313], [6.866, 7.249, 22.62], [5.103, 8.947, 16.938], [3.364, 5.874, 21.153], [5.115, 8.537, 22.252], [2.283, 2.73, 14.521], [-0.083, 3.429, 18.824], [5.075, 3.694, 16.972], [8.63, 8.952, 17.016], [10.368, 0.624, 21.153], [-0.096, 8.666, 18.791], [6.86, 8.663, 18.71], [10.362, 4.44, 22.677], [5.113, 10.004, 20.864], [1.636, 2.284, 18.591], [5.099, 2.294, 18.515], [5.106, 7.569, 18.525], [10.366, 10.185, 17.464], [6.805, 4.804, 17.233], [3.394, 0.877, 18.991], [10.366, 7.25, 22.62], [3.366, 2.0, 22.626], [1.615, 4.754, 20.862], [6.746, 10.125, 17.224], [3.414, 10.19, 17.274], [8.617, 10.008, 20.86], [1.617, 2.027, 20.672], [8.618, 7.279, 20.666], [8.615, 3.287, 22.247], [10.366, 9.692, 22.678], [8.618, 2.363, 18.588], [6.862, 4.438, 22.673], [5.111, 2.025, 20.666], [6.866, 1.998, 22.617], [8.59, 7.498, 18.527], [1.622, 7.502, 18.561], [5.115, 7.276, 20.668], [1.58, 0.84, 17.186], [5.113, 3.288, 22.247], [8.614, 4.757, 20.859], [8.62, 2.029, 20.664], [10.364, 5.873, 21.152], [1.617, 7.276, 20.668], [6.865, 0.622, 21.151], [10.312, 0.912, 19.063], [3.365, 4.441, 22.679], [8.626, 7.348, 14.351], [6.864, 5.874, 21.152], [3.365, 0.623, 21.157], [10.326, 6.142, 18.956], [5.054, 0.919, 17.022], [6.965, 6.116, 18.94], [3.31, 6.16, 18.989], [3.347, 3.419, 18.769], [1.618, 10.002, 20.86], [8.616, 8.54, 22.248], [6.904, 0.867, 18.898], [3.364, 7.249, 22.624], [10.365, 1.999, 22.623], [5.112, 4.755, 20.857], [3.313, 8.696, 18.688], [6.865, 9.69, 22.677], [6.828, 3.398, 18.771], [1.085, 0.712, 12.834], [7.074, 5.186, 15.112], [7.504, 10.268, 15.131], [6.64, 2.393, 12.489], [2.185, 5.582, 13.016], [1.582, 3.57, 16.949], [5.124, 6.173, 17.135], [6.549, 3.722, 14.135], [8.196, 6.254, 15.258], [1.242, 3.451, 15.412], [0.59, 3.204, 12.262], [8.333, 1.46, 15.186], [1.586, 6.215, 17.003], [3.209, 4.143, 13.695], [8.753, 8.92, 15.064], [9.83, 2.064, 14.363], [1.592, 6.078, 14.888], [6.916, 2.509, 15.37], [8.638, 6.268, 16.844], [8.65, 3.773, 17.101], [4.949, 3.799, 13.2], [2.651, 1.043, 13.76]]}, "run_times": ["melt and quench of 2 cells with the learned potential PET-MAD, 64 runs (163 atoms): 2,956 to 6,486 s each on 4 vCPUs (AMD EPYC).", "r²SCAN relaxation, 128 runs (163 atoms): 114 to 1,093 s each on 16 vCPUs (AMD EPYC, Intel Xeon).", "HSE06 single point, 4 runs (163 atoms): 380 to 1,127 s each on 16 vCPUs (AMD EPYC, Intel Xeon)."]}